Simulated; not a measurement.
{"formula": "AgScMo2O8", "space_group": "P-3m1", "property": "refractive index and optical absorption", "method": {"name": "r²SCAN by independent particles, moved to HSE06's gap, without excitons, local fields, phonons or spin–orbit coupling", "program": "dft", "known_error": "In our tests on 54 crystals with direct gaps over 1.2 eV, it missed the refractive index measured below the gap by 3% on average, while Abbe numbers were about a quarter too high, and absorption near the edge was often only half the measured."}, "notes": ["The onsets share the error of HSE06's gap. In our tests on 35 oxides of early transition metals to which it gave over 4 eV, HSE06's gap was always wider than the measured one, mostly an edge of absorption, by 1.0 eV on average.", "The remaining notes are on the crystal's structure and ground state.", "r²SCAN puts Cu's and Ag's filled d levels too high, so such a compound's gap is typically 0.8 to 1.5 eV too narrow, and can close."], "caution": "Some of these results are doubtful; see the notes after them.", "structure": {"cell": {"a": 5.808, "c": 6.399}, "sites": [["Ag", "1a", 0, 0, 0], ["Sc", "1b", 0, 0, 0.5], ["Mo", "2d", "1/3", "2/3", 0.2128], ["O", "2d", "1/3", "2/3", 0.9452], ["O", "6i", 0.1648, 0.8352, 0.3014]], "relaxed_in": "r²SCAN", "starting_structure": "a calculated one from the Alexandria database"}, "values": {"refractive_index_at_long_wavelengths": 1.98, "electronic_permittivity": 3.92, "refractive_index_at_589_nm": 2.03, "refractive_index_at_589_nm_by_polarisation": {"across c": 2.02, "along c": 2.04}, "birefringence_at_long_wavelengths": 0.027, "birefringence_at_589_nm": 0.021, "abbe_number": 27, "onset_of_direct_absorption_at_1_per_μm_eV": 4.5, "onset_above_band_gap_eV": 0.04, "onset_of_direct_absorption_at_10_per_μm_eV": 4.68, "direct_absorption_at_589_nm_per_μm": 0, "efficiency_of_an_ideal_solar_cell_0.5_μm_thick_by_direct_absorption_percent": 0.0}, "ground_state": {"method": "r²SCAN", "program": "dft", "energy_above_hull_meV_per_atom": 24, "magnetic_order": "none"}, "notes_on_the_results": {"notes": ["Every transition is moved up by 1.25 eV, which makes the least direct gap 4.46 eV, as in HSE06. That is also its band gap.", "The transition across r²SCAN's least direct gap, at Γ, is forbidden or nearly so: its Kane energy 2|p|²/m is under 0.01 eV. The first transition at that point whose mean Kane energy is 1 eV or more lies 1.05 eV higher.", "The polarisations' onsets lie close together: their spread, from where one reaches 1 per μm to where all do, is 0.04 eV.", "Up to 11 eV, the mean ε₂, smoothed, has peaks of 6.8 at 6.4 eV, 4.5 at 7.5 eV and 4.6 at 9.7 eV.", "Spin–orbit coupling, which is left out, narrows the band gap by 0.08 eV, and may move the onsets by as much."]}, "run_times": {"this_property": ["HSE06 single point with band energies (12 atoms, 36 k-points, bands at 4 k-points): 26 s on 16 vCPUs (Intel Xeon).", "r²SCAN single point with independent-particle optics, 2 runs (12 atoms, 5×5×5 k-mesh): 13 s (1 k-point for the optics, 36 empty bands) and 4.8 min (55 empty bands) on 4 vCPUs (AMD EPYC).", "Together these used 27 vCPU-minutes."]}}